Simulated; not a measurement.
{"formula": "Pt6CuGa", "space_group": "P4/mmm", "property": "optical response and colour of a metal", "method": {"name": "r²SCAN", "program": "dft", "known_error": "In our tests on 21 metals, its reflectance near 633 nm missed the measured one by 4 percentage points in the median, but by 19 to 28 in copper, TiN and AuAl₂, and in an earlier test by 38 in VN."}, "notes": ["The spectrum is that of independent particles, without local fields or spin–orbit coupling. The free electrons' damping isn't calculated, but taken as 0.1 eV. The transitions between bands are smeared by 0.1 eV, and their lifetimes, which would smooth peaks and dips, are left out.", "A reflectance is a flat surface's at normal incidence, and the colour is that of its mirror reflection in daylight. They and ε are means over polarisations. The film is free-standing and has that mean ε, and the sunlight is AM1.5G. The sphere is far smaller than the wavelength, and a value for a range is a mean over photon energy.", "The lowest plasmon is taken as the first energy at which ε₁ rises through zero with an ε₂ under 2, or under 5 if that zero is sharp. The strongest peak of energy loss can lie far higher. Over 8 eV ε₁ often grazes zero, so the plasmon can be many eV wide, and another zero could have counted. Its energy hasn't been tested against measurement."], "values": {"unscreened_plasma_energy_of_free_electrons_eV": 5.81, "polarisation_of_plasmon_and_onset": "none, as they are those of the mean ε", "lowest_plasmon_eV": 22.03, "interband_onset_eV": null, "reflectance_percent": {"450 nm": 60, "550 nm": 65, "633 nm": 63, "650 nm": 63}, "permittivity_at_633_nm": {"ε1": -6.8, "ε2": 26}, "interband_ε2": {"0.5 eV": 77, "0.75 eV": 49, "1 eV": 46, "1.25 eV": 32, "1.5 eV": 27, "2 eV": 26, "3 eV": 14, "5 eV": 5.6}, "plasmonic_quality_−ε1/ε2_at_633_nm": 0.26, "colour_CIELAB": {"L*": 84, "a*": -1, "b*": 4, "C*": 4}, "sunlight_absorbed_by_an_opaque_piece_percent": 31, "daylight_through_a_10_nm_film_percent": 18, "width_of_hyperbolic_range_eV": 0.0, "absorption_of_a_small_sphere_in_water_um2_per_um3": {"400 to 700 nm": 14, "700 to 1350 nm": 3.9}, "mean_interband_ε2_from_800_to_2500_nm": 43}, "structure": {"cell": {"a": 3.893, "c": 7.752}, "sites": [["Pt", "1a", 0, 0, 0], ["Pt", "1b", 0, 0, 0.5], ["Pt", "4i", 0, 0.5, 0.2489], ["Cu", "1c", 0.5, 0.5, 0], ["Ga", "1d", 0.5, 0.5, 0.5]], "relaxed_in": "r²SCAN", "starting_structure": "a calculated one from the Alexandria database"}, "ground_state": {"method": "r²SCAN", "program": "dft", "energy_above_hull_meV_per_atom": 40, "magnetic_order": "none"}, "notes_on_the_results": {"notes": ["The mean ε₁ first rises through zero at 5.77 eV, but with an ε₂ of 5.0 that is too damped to count as a plasmon. The lowest zero that is sharp, or has little loss, is the plasmon at 22.03 eV.", "The mean ε₂ of the transitions between bands is already over 1 at 0.3 eV, the lowest energy that is looked at, so no onset is given. A clear window, in which it stays under 1 just above the plasmon, is looked for only where the plasmon lies under 5 eV.", "The absorption of a small sphere of it in water has no strong, clear peak between 0.5 and 5 eV, but rises to 86 μm² per μm³ by 5 eV. The sphere's plasmon needs ε₁ near −3.5 and a small ε₂.", "From 6.33 eV to 6.54 eV, ε₁ is negative for one polarisation and positive for another, and that is the widest of several such stretches. But to count as hyperbolic it has to be larger in size than ε₂ in both, and no such range is 0.05 eV wide. Within that stretch it comes nearest at 6.44 eV, where ε is 0.20 + 5.6i across c and −0.09 + 5.6i along c."]}, "run_times": {"this_property": ["r²SCAN single point with independent-particle optics (8 atoms, 486 k-points, 139 bands, k·p interpolation between the k-points): 89 s on 4 vCPUs (AMD EPYC)."]}}